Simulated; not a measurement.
{"material": "amorphous Y₀.₆Ca₀.₄O₁.₃ on GaN", "family": "amorphous insulators on GaN and silicon carbide", "design": {"channel": "GaN", "host": "Y", "guest": "Ca", "share": 0.4, "nitrogen": 0}, "what": "one periodic stack of amorphous Y₀.₆Ca₀.₄O₁.₃ and GaN(0001), with two interfaces", "formula": "Ca19Ga120Y28H18N120O70", "method": "Quenched from the melt with the learned potential PET-MAD, and partly relaxed in r²SCAN with the channel's inner planes held. The barriers use this stack's line-up, HSE06 edges for the channel, and dielectric-dependent PBE0 edges for the vibrating glass. The channel is two mirrored halves, whose backs are capped with hydrogen and face each other across a gap.", "check_against_measurements": {"summary": "Barriers for holes were compared with 18 photoemission values from three groups, mostly of simple oxides on GaN. A change of insulator within one group's values was 0.63 eV off, against 1.03 eV for predicting no change, but among the metal oxides alone it was hardly better than predicting no change. Barriers for electrons failed the same check (1.6 eV off, no better than no change), and oxynitrides, the interface's own dipole and the other properties are unchecked.", "properties": {"barrier for holes": {"bar": "missed, with an error in a change of 0.63 eV, where 0.5 was allowed and predicting no change gives 1.03", "least_change_taken_as_resolved": "0.65 eV"}}, "failed": {"barrier for electrons": "an error in a change of 1.63 eV, against a bar of 0.50 and 1.60 for predicting no change"}}, "known_limit": "Against 12 measured cases on GaN and SiC, ten of this method's conduction edges were within about 0.8 eV, as often high as low. MgO's was about 3 eV too low, and that of an oxide of Al and Ti 1.5 eV too high. So a change in the barrier for electrons between insulators was no better than predicting none.", "caveats": ["By our own rule, a cell is partly crystallised if its cations' strongest Bragg peak is over half a perfect crystal's. Glassy ones have 0.15 to 0.4 of it, and some lie between.", "The hybrid's gaps of these glasses can miss those of real films by about 2 eV either way. Silica's is 9.9 eV against a measured 8.9 (Afanas'ev and Stesmans, 2000), and MgO's barriers on GaN are 2.3 eV for holes and 0.1 for electrons, against a measured 1.2 and 2.8 (Supardan and colleagues, 2019)."], "quench_ps": 13.8, "partly_crystallised": false, "strongest_bragg_peak_of_the_cations": 0.307, "barriers_ev": {"electrons": 1.259, "holes": 0.947}, "r2scan_gap_at_one_k_point_ev": 2.238, "largest_force_left_ev_angstrom": 0.12, "structure_from_learned_potential": {"lattice_angstrom": [[9.567, 5.524, 0.0], [-9.567, 5.524, 0.0], [0.0, 0.0, 48.509]], "sites_fractional": [["Ga", 0.0067, 0.5072, 0.5806], ["Ga", 0.1651, 0.8356, 0.5694], ["Ga", 0.0062, 0.0011, 0.5806], ["Ga", 0.1583, 0.3241, 0.5803], ["Ga", 0.3396, 0.6685, 0.5807], ["Ga", 0.3377, 0.1735, 0.5792], ["Ga", 0.4992, 0.5019, 0.5688], ["Ga", 0.6738, 0.8362, 0.5796], ["Ga", 0.491, 0.9881, 0.5776], ["Ga", 0.6736, 0.3382, 0.5777], ["Ga", 0.8301, 0.6604, 0.58], ["Ga", 0.8278, 0.1661, 0.5822], ["N", 0.1745, 0.671, 0.5651], ["N", 0.3323, 0.005, 0.5641], ["N", 0.1697, 0.1665, 0.5652], ["N", 0.3274, 0.4963, 0.5658], ["N", 0.5038, 0.8291, 0.5649], ["N", 0.5043, 0.3361, 0.564], ["N", 0.6694, 0.6677, 0.5643], ["N", 0.8404, 0.0056, 0.5668], ["N", 0.6596, 0.162, 0.5659], ["N", 0.8405, 0.5025, 0.5648], ["N", 0.9939, 0.829, 0.5648], ["N", 0.9964, 0.3347, 0.567], ["Ga", 0.1672, 0.6644, 0.5243], ["Ga", 0.3356, 0.0029, 0.5237], ["Ga", 0.1667, 0.1665, 0.5254], ["Ga", 0.3293, 0.4991, 0.5244], ["Ga", 0.5007, 0.8324, 0.5251], ["Ga", 0.5007, 0.3313, 0.5236], ["Ga", 0.6697, 0.6696, 0.5239], ["Ga", 0.8349, 0.0021, 0.5262], ["Ga", 0.6668, 0.1659, 0.5256], ["Ga", 0.8349, 0.5007, 0.5251], ["Ga", 0.9966, 0.8332, 0.5242], ["Ga", 0.9983, 0.3327, 0.5263], ["N", 0.0, 0.5, 0.5117], ["N", 0.1667, 0.8333, 0.5117], ["N", 0.0, 0.0, 0.5117], ["N", 0.1667, 0.3333, 0.5117], ["N", 0.3333, 0.6667, 0.5117], ["N", 0.3333, 0.1667, 0.5117], ["N", 0.5, 0.5, 0.5117], ["N", 0.6667, 0.8333, 0.5117], ["N", 0.5, 0.0, 0.5117], ["N", 0.6667, 0.3333, 0.5117], ["N", 0.8333, 0.6667, 0.5117], ["N", 0.8333, 0.1667, 0.5117], ["Ga", 0.0, 0.5, 0.4713], ["Ga", 0.1667, 0.8333, 0.4713], ["Ga", 0.0, 0.0, 0.4713], ["Ga", 0.1667, 0.3333, 0.4713], ["Ga", 0.3333, 0.6667, 0.4713], ["Ga", 0.3333, 0.1667, 0.4713], ["Ga", 0.5, 0.5, 0.4713], ["Ga", 0.6667, 0.8333, 0.4713], ["Ga", 0.5, 0.0, 0.4713], ["Ga", 0.6667, 0.3333, 0.4713], ["Ga", 0.8333, 0.6667, 0.4713], ["Ga", 0.8333, 0.1667, 0.4713], ["N", 0.1667, 0.6667, 0.4581], ["N", 0.3333, 1.0, 0.4581], ["N", 0.1667, 0.1667, 0.4581], ["N", 0.3333, 0.5, 0.4581], ["N", 0.5, 0.8333, 0.4581], ["N", 0.5, 0.3333, 0.4581], ["N", 0.6667, 0.6667, 0.4581], ["N", 0.8333, 1.0, 0.4581], ["N", 0.6667, 0.1667, 0.4581], ["N", 0.8333, 0.5, 0.4581], ["N", 0.0, 0.8333, 0.4581], ["N", 1.0, 0.3333, 0.4581], ["Ga", 0.1667, 0.6667, 0.4178], ["Ga", 0.3333, 1.0, 0.4178], ["Ga", 0.1667, 0.1667, 0.4178], ["Ga", 0.3333, 0.5, 0.4178], ["Ga", 0.5, 0.8333, 0.4178], ["Ga", 0.5, 0.3333, 0.4178], ["Ga", 0.6667, 0.6667, 0.4178], ["Ga", 0.8333, 1.0, 0.4178], ["Ga", 0.6667, 0.1667, 0.4178], ["Ga", 0.8333, 0.5, 0.4178], ["Ga", 0.0, 0.8333, 0.4178], ["Ga", 1.0, 0.3333, 0.4178], ["N", 0.0, 0.5, 0.4046], ["N", 0.1667, 0.8333, 0.4046], ["N", 0.0, 0.0, 0.4046], ["N", 0.1667, 0.3333, 0.4046], ["N", 0.3333, 0.6667, 0.4046], ["N", 0.3333, 0.1667, 0.4046], ["N", 0.5, 0.5, 0.4046], ["N", 0.6667, 0.8333, 0.4046], ["N", 0.5, 0.0, 0.4046], ["N", 0.6667, 0.3333, 0.4046], ["N", 0.8333, 0.6667, 0.4046], ["N", 0.8333, 0.1667, 0.4046], ["Ga", 0.0, 0.5, 0.3642], ["Ga", 0.1667, 0.8333, 0.3642], ["Ga", 0.0, 0.0, 0.3642], ["Ga", 0.1667, 0.3333, 0.3642], ["Ga", 0.3333, 0.6667, 0.3642], ["Ga", 0.3333, 0.1667, 0.3642], ["Ga", 0.5, 0.5, 0.3642], ["Ga", 0.6667, 0.8333, 0.3642], ["Ga", 0.5, 0.0, 0.3642], ["Ga", 0.6667, 0.3333, 0.3642], ["Ga", 0.8333, 0.6667, 0.3642], ["Ga", 0.8333, 0.1667, 0.3642], ["N", 0.1667, 0.6667, 0.351], ["N", 0.3333, 1.0, 0.351], ["N", 0.1667, 0.1667, 0.351], ["N", 0.3333, 0.5, 0.351], ["N", 0.5, 0.8333, 0.351], ["N", 0.5, 0.3333, 0.351], ["N", 0.6667, 0.6667, 0.351], ["N", 0.8333, 1.0, 0.351], ["N", 0.6667, 0.1667, 0.351], ["N", 0.8333, 0.5, 0.351], ["N", 0.0, 0.8333, 0.351], ["N", 1.0, 0.3333, 0.351], ["H", 0.3333, 1.0, 0.33], ["H", 0.1667, 0.1667, 0.33], ["H", 0.3333, 0.5, 0.33], ["H", 0.5, 0.8333, 0.33], ["H", 0.6667, 0.6667, 0.33], ["H", 0.6667, 0.1667, 0.33], ["H", 0.8333, 0.5, 0.33], ["H", 0.0, 0.8333, 0.33], ["H", 1.0, 0.3333, 0.33], ["Ga", 0.9996, 0.4901, 0.9985], ["Ga", 0.1652, 0.829, 0.0002], ["Ga", 0.0043, 0.0111, 0.9988], ["Ga", 0.1637, 0.3306, 0.9996], ["Ga", 0.3331, 0.668, 0.0093], ["Ga", 0.3337, 0.1636, 0.9995], ["Ga", 0.4898, 0.495, 0.0002], ["Ga", 0.6717, 0.8271, 0.9991], ["Ga", 0.4951, 0.9989, 0.9968], ["Ga", 0.666, 0.3438, 0.9995], ["Ga", 0.8389, 0.6679, 0.9996], ["Ga", 0.8198, 0.157, 0.9993], ["N", 0.1619, 0.6603, 0.0144], ["N", 0.3317, 0.9953, 0.0129], ["N", 0.171, 0.1699, 0.0136], ["N", 0.3277, 0.4981, 0.0147], ["N", 0.5044, 0.8351, 0.012], ["N", 0.4958, 0.3329, 0.0136], ["N", 0.6649, 0.6586, 0.0127], ["N", 0.8304, 0.9968, 0.0132], ["N", 0.6582, 0.1681, 0.012], ["N", 0.8399, 0.5022, 0.013], ["N", 0.0019, 0.8391, 0.0124], ["N", 0.9926, 0.3226, 0.0128], ["Ga", 0.1632, 0.6656, 0.0547], ["Ga", 0.3337, 0.9999, 0.053], ["Ga", 0.1673, 0.1667, 0.0534], ["Ga", 0.3326, 0.4971, 0.0549], ["Ga", 0.5039, 0.8371, 0.0539], ["Ga", 0.4995, 0.3327, 0.0534], ["Ga", 0.6667, 0.6654, 0.0531], ["Ga", 0.8339, 0.0002, 0.0532], ["Ga", 0.6656, 0.1673, 0.0526], ["Ga", 0.8342, 0.5002, 0.0532], ["Ga", 0.0001, 0.8347, 0.0529], ["Ga", 0.9989, 0.3318, 0.053], ["N", 0.0, 0.5, 0.0667], ["N", 0.1667, 0.8333, 0.0667], ["N", 0.0, 0.0, 0.0667], ["N", 0.1667, 0.3333, 0.0667], ["N", 0.3333, 0.6667, 0.0667], ["N", 0.3333, 0.1667, 0.0667], ["N", 0.5, 0.5, 0.0667], ["N", 0.6667, 0.8333, 0.0667], ["N", 0.5, 0.0, 0.0667], ["N", 0.6667, 0.3333, 0.0667], ["N", 0.8333, 0.6667, 0.0667], ["N", 0.8333, 0.1667, 0.0667], ["Ga", 0.0, 0.5, 0.1071], ["Ga", 0.1667, 0.8333, 0.1071], ["Ga", 0.0, 0.0, 0.1071], ["Ga", 0.1667, 0.3333, 0.1071], ["Ga", 0.3333, 0.6667, 0.1071], ["Ga", 0.3333, 0.1667, 0.1071], ["Ga", 0.5, 0.5, 0.1071], ["Ga", 0.6667, 0.8333, 0.1071], ["Ga", 0.5, 0.0, 0.1071], ["Ga", 0.6667, 0.3333, 0.1071], ["Ga", 0.8333, 0.6667, 0.1071], ["Ga", 0.8333, 0.1667, 0.1071], ["N", 0.1667, 0.6667, 0.1203], ["N", 0.3333, 1.0, 0.1203], ["N", 0.1667, 0.1667, 0.1203], ["N", 0.3333, 0.5, 0.1203], ["N", 0.5, 0.8333, 0.1203], ["N", 0.5, 0.3333, 0.1203], ["N", 0.6667, 0.6667, 0.1203], ["N", 0.8333, 1.0, 0.1203], ["N", 0.6667, 0.1667, 0.1203], ["N", 0.8333, 0.5, 0.1203], ["N", 0.0, 0.8333, 0.1203], ["N", 1.0, 0.3333, 0.1203], ["Ga", 0.1667, 0.6667, 0.1606], ["Ga", 0.3333, 1.0, 0.1606], ["Ga", 0.1667, 0.1667, 0.1606], ["Ga", 0.3333, 0.5, 0.1606], ["Ga", 0.5, 0.8333, 0.1606], ["Ga", 0.5, 0.3333, 0.1606], ["Ga", 0.6667, 0.6667, 0.1606], ["Ga", 0.8333, 1.0, 0.1606], ["Ga", 0.6667, 0.1667, 0.1606], ["Ga", 0.8333, 0.5, 0.1606], ["Ga", 0.0, 0.8333, 0.1606], ["Ga", 1.0, 0.3333, 0.1606], ["N", 0.0, 0.5, 0.1738], ["N", 0.1667, 0.8333, 0.1738], ["N", 0.0, 0.0, 0.1738], ["N", 0.1667, 0.3333, 0.1738], ["N", 0.3333, 0.6667, 0.1738], ["N", 0.3333, 0.1667, 0.1738], ["N", 0.5, 0.5, 0.1738], ["N", 0.6667, 0.8333, 0.1738], ["N", 0.5, 0.0, 0.1738], ["N", 0.6667, 0.3333, 0.1738], ["N", 0.8333, 0.6667, 0.1738], ["N", 0.8333, 0.1667, 0.1738], ["Ga", 0.0, 0.5, 0.2142], ["Ga", 0.1667, 0.8333, 0.2142], ["Ga", 0.0, 0.0, 0.2142], ["Ga", 0.1667, 0.3333, 0.2142], ["Ga", 0.3333, 0.6667, 0.2142], ["Ga", 0.3333, 0.1667, 0.2142], ["Ga", 0.5, 0.5, 0.2142], ["Ga", 0.6667, 0.8333, 0.2142], ["Ga", 0.5, 0.0, 0.2142], ["Ga", 0.6667, 0.3333, 0.2142], ["Ga", 0.8333, 0.6667, 0.2142], ["Ga", 0.8333, 0.1667, 0.2142], ["N", 0.1667, 0.6667, 0.2274], ["N", 0.3333, 1.0, 0.2274], ["N", 0.1667, 0.1667, 0.2274], ["N", 0.3333, 0.5, 0.2274], ["N", 0.5, 0.8333, 0.2274], ["N", 0.5, 0.3333, 0.2274], ["N", 0.6667, 0.6667, 0.2274], ["N", 0.8333, 1.0, 0.2274], ["N", 0.6667, 0.1667, 0.2274], ["N", 0.8333, 0.5, 0.2274], ["N", 0.0, 0.8333, 0.2274], ["N", 1.0, 0.3333, 0.2274], ["H", 0.3333, 1.0, 0.2484], ["H", 0.1667, 0.1667, 0.2484], ["H", 0.3333, 0.5, 0.2484], ["H", 0.5, 0.8333, 0.2484], ["H", 0.6667, 0.6667, 0.2484], ["H", 0.6667, 0.1667, 0.2484], ["H", 0.8333, 0.5, 0.2484], ["H", 0.0, 0.8333, 0.2484], ["H", 1.0, 0.3333, 0.2484], ["Ca", 0.6453, 0.2131, 0.94], ["Y", 0.485, 0.1462, 0.6954], ["O", 0.6863, 0.8075, 0.9616], ["Y", 0.107, 0.5231, 0.7062], ["O", 0.0774, 0.9525, 0.7355], ["O", 0.0388, 0.8372, 0.915], ["O", 0.337, 0.3804, 0.6617], ["O", 0.0062, 0.9243, 0.8548], ["Y", 0.8279, 0.1535, 0.6613], ["Y", 0.5736, 0.2742, 0.7591], ["O", 0.921, 0.6873, 0.6745], ["O", 0.0275, 0.4021, 0.7466], ["O", 0.6845, 0.2714, 0.7202], ["O", 0.1373, 0.2923, 0.6171], ["O", 0.1302, 0.115, 0.7992], ["O", 0.4338, 0.2811, 0.7201], ["Ca", 0.8985, 0.7249, 0.8775], ["O", 0.0477, 0.9844, 0.6164], ["O", 0.7363, 0.7079, 0.9075], ["O", 0.2443, 0.8059, 0.8443], ["Ca", 0.5505, 0.587, 0.8772], ["O", 0.3743, 0.3692, 0.8556], ["O", 0.9401, 0.4274, 0.8087], ["Y", 0.8902, 0.8756, 0.9371], ["Y", 0.974, 0.25, 0.9383], ["O", 0.0487, 0.7952, 0.79], ["O", 0.6534, 0.2154, 0.8493], ["O", 0.5089, 0.4031, 0.9099], ["O", 0.1517, 0.3078, 0.9065], ["O", 0.8659, 0.0386, 0.9084], ["Y", 0.3567, 0.7863, 0.8844], ["O", 0.8931, 0.0087, 0.6729], ["Y", 0.6581, 0.937, 0.7752], ["O", 0.3368, 0.6578, 0.6182], ["Y", 0.7536, 0.4177, 0.8284], ["Ca", 0.2255, 0.785, 0.6345], ["O", 0.9771, 0.2065, 0.8539], ["O", 0.1707, 0.7921, 0.9638], ["O", 0.3688, 0.0936, 0.7778], ["O", 0.4916, 0.8853, 0.8063], ["O", 0.6475, 0.401, 0.6706], ["Ca", 0.8613, 0.8332, 0.6421], ["O", 0.3513, 0.119, 0.8374], ["O", 0.3392, 0.1544, 0.9619], ["O", 0.4502, 0.4944, 0.9629], ["O", 0.3144, 0.5569, 0.7183], ["Y", 0.9977, 0.2549, 0.8091], ["O", 0.0148, 0.0572, 0.9619], ["Ca", 0.628, 0.5744, 0.7678], ["O", 0.261, 0.0228, 0.6678], ["Y", 0.1295, 0.8483, 0.6979], ["O", 0.8316, 0.2926, 0.9104], ["O", 0.3777, 0.2111, 0.6162], ["O", 0.6803, 0.3608, 0.6149], ["Y", 0.3087, 0.6904, 0.8182], ["Y", 0.7686, 0.1487, 0.8787], ["O", 0.2149, 0.4251, 0.812], ["O", 0.0201, 0.4765, 0.9608], ["Y", 0.5083, 0.0912, 0.8132], ["Y", 0.3097, 0.2932, 0.9355], ["Y", 0.0157, 0.6437, 0.9373], ["O", 0.7804, 0.1344, 0.9618], ["O", 0.6874, 0.8238, 0.6162], ["Y", 0.0609, 0.0956, 0.8831], ["Y", 0.3424, 0.2953, 0.8112], ["O", 0.8581, 0.6827, 0.9613], ["O", 0.2254, 0.7101, 0.6772], ["O", 0.6587, 0.1505, 0.7779], ["O", 0.5545, 0.7153, 0.6795], ["O", 0.5533, 0.0071, 0.898], ["O", 0.1751, 0.3504, 0.962], ["O", 0.3483, 0.9486, 0.7184], ["O", 0.0397, 0.5557, 0.6175], ["Ca", 0.5316, 0.8266, 0.6415], ["O", 0.4867, 0.9845, 0.9585], ["Ca", 0.2701, 0.571, 0.9414], ["Y", 0.8566, 0.507, 0.6438], ["O", 0.651, 0.938, 0.731], ["Ca", 0.4427, 0.8105, 0.7054], ["Ca", 0.2047, 0.4221, 0.8643], ["O", 0.2721, 0.128, 0.9011], ["Y", 0.9913, 0.5639, 0.7712], ["O", 0.7391, 0.7943, 0.7777], ["Ca", 0.5361, 0.4351, 0.6351], ["Ca", 0.1865, 0.473, 0.6427], ["Y", 0.963, 0.9307, 0.7742], ["Ca", 0.2478, 0.8767, 0.7602], ["O", 0.0259, 0.646, 0.7256], ["O", 0.3943, 0.3952, 0.7693], ["O", 0.3824, 0.6459, 0.8577], ["Y", 0.6086, 0.912, 0.9343], ["O", 0.8125, 0.6424, 0.6171], ["Y", 0.6416, 0.5572, 0.9418], ["O", 0.5706, 0.341, 0.8039], ["Y", 0.4555, 0.4962, 0.699], ["Y", 0.4523, 0.2484, 0.8747], ["Y", 0.155, 0.9318, 0.8269], ["Ca", 0.75, 0.838, 0.7061], ["Ca", 0.2546, 0.1729, 0.7481], ["O", 0.7209, 0.5444, 0.8561], ["O", 0.7696, 0.4878, 0.7592], ["Ca", 0.8187, 0.1986, 0.7415], ["O", 0.9676, 0.3842, 0.6724], ["O", 0.5973, 0.0532, 0.6691], ["Y", 0.7822, 0.5119, 0.7107], ["O", 0.6618, 0.6074, 0.721], ["O", 0.4574, 0.7176, 0.9162], ["O", 0.7844, 0.1591, 0.6188], ["O", 0.2299, 0.6718, 0.7756], ["O", 0.4319, 0.9411, 0.6135], ["Ca", 0.2729, 0.971, 0.9349], ["Y", 0.1995, 0.1579, 0.6436], ["Ca", 0.2523, 0.487, 0.7631], ["O", 0.1759, 0.6532, 0.9091], ["O", 0.6689, 0.39, 0.9629], ["O", 0.8857, 0.0935, 0.7765], ["Ca", 0.5537, 0.1475, 0.6314]]}, "structure_after_r2scan": {"lattice_angstrom": [[9.567, 5.524, 0.0], [-9.567, 5.524, 0.0], [0.0, 0.0, 48.509]], "sites_fractional": [["Ga", 0.0062, 0.5071, 0.5808], ["Ga", 0.1658, 0.8363, 0.5701], ["Ga", 0.0075, 0.0013, 0.5809], ["Ga", 0.1579, 0.3239, 0.5805], ["Ga", 0.3393, 0.6687, 0.5809], ["Ga", 0.3382, 0.1741, 0.579], ["Ga", 0.4991, 0.5022, 0.5689], ["Ga", 0.6737, 0.8359, 0.5798], ["Ga", 0.4909, 0.9881, 0.578], ["Ga", 0.674, 0.3383, 0.5788], ["Ga", 0.8301, 0.661, 0.58], ["Ga", 0.8272, 0.165, 0.5823], ["N", 0.1741, 0.6711, 0.5652], ["N", 0.3328, 0.0054, 0.5641], ["N", 0.1698, 0.1668, 0.5652], ["N", 0.3272, 0.4963, 0.5658], ["N", 0.5039, 0.8295, 0.5651], ["N", 0.5055, 0.337, 0.5641], ["N", 0.6693, 0.6679, 0.5643], ["N", 0.8409, 0.0051, 0.5669], ["N", 0.6594, 0.1623, 0.5662], ["N", 0.8398, 0.5022, 0.5651], ["N", 0.9945, 0.8294, 0.565], ["N", 0.9961, 0.3344, 0.5671], ["Ga", 0.1672, 0.6646, 0.5246], ["Ga", 0.3356, 0.0029, 0.5239], ["Ga", 0.1666, 0.1665, 0.5255], ["Ga", 0.329, 0.4991, 0.5246], ["Ga", 0.5008, 0.8326, 0.5253], ["Ga", 0.501, 0.3314, 0.5239], ["Ga", 0.6698, 0.6698, 0.5241], ["Ga", 0.835, 0.0021, 0.5264], ["Ga", 0.6667, 0.1661, 0.5259], ["Ga", 0.8348, 0.5005, 0.5254], ["Ga", 0.9968, 0.8332, 0.5245], ["Ga", 0.9981, 0.3327, 0.5265], ["N", 0.0, 0.5, 0.5117], ["N", 0.1667, 0.8333, 0.5117], ["N", 0.0, 0.0, 0.5117], ["N", 0.1667, 0.3333, 0.5117], ["N", 0.3333, 0.6667, 0.5117], ["N", 0.3333, 0.1667, 0.5117], ["N", 0.5, 0.5, 0.5117], ["N", 0.6667, 0.8333, 0.5117], ["N", 0.5, 0.0, 0.5117], ["N", 0.6667, 0.3333, 0.5117], ["N", 0.8333, 0.6667, 0.5117], ["N", 0.8333, 0.1667, 0.5117], ["Ga", 0.0, 0.5, 0.4713], ["Ga", 0.1667, 0.8333, 0.4713], ["Ga", 0.0, 0.0, 0.4713], ["Ga", 0.1667, 0.3333, 0.4713], ["Ga", 0.3333, 0.6667, 0.4713], ["Ga", 0.3333, 0.1667, 0.4713], ["Ga", 0.5, 0.5, 0.4713], ["Ga", 0.6667, 0.8333, 0.4713], ["Ga", 0.5, 0.0, 0.4713], ["Ga", 0.6667, 0.3333, 0.4713], ["Ga", 0.8333, 0.6667, 0.4713], ["Ga", 0.8333, 0.1667, 0.4713], ["N", 0.1667, 0.6667, 0.4581], ["N", 0.3333, 1.0, 0.4581], ["N", 0.1667, 0.1667, 0.4581], ["N", 0.3333, 0.5, 0.4581], ["N", 0.5, 0.8333, 0.4581], ["N", 0.5, 0.3333, 0.4581], ["N", 0.6667, 0.6667, 0.4581], ["N", 0.8333, 1.0, 0.4581], ["N", 0.6667, 0.1667, 0.4581], ["N", 0.8333, 0.5, 0.4581], ["N", 0.0, 0.8333, 0.4581], ["N", 1.0, 0.3333, 0.4581], ["Ga", 0.1667, 0.6667, 0.4178], ["Ga", 0.3333, 1.0, 0.4178], ["Ga", 0.1667, 0.1667, 0.4178], ["Ga", 0.3333, 0.5, 0.4178], ["Ga", 0.5, 0.8333, 0.4178], ["Ga", 0.5, 0.3333, 0.4178], ["Ga", 0.6667, 0.6667, 0.4178], ["Ga", 0.8333, 1.0, 0.4178], ["Ga", 0.6667, 0.1667, 0.4178], ["Ga", 0.8333, 0.5, 0.4178], ["Ga", 0.0, 0.8333, 0.4178], ["Ga", 1.0, 0.3333, 0.4178], ["N", 0.0, 0.5, 0.4046], ["N", 0.1667, 0.8333, 0.4046], ["N", 0.0, 0.0, 0.4046], ["N", 0.1667, 0.3333, 0.4046], ["N", 0.3333, 0.6667, 0.4046], ["N", 0.3333, 0.1667, 0.4046], ["N", 0.5, 0.5, 0.4046], ["N", 0.6667, 0.8333, 0.4046], ["N", 0.5, 0.0, 0.4046], ["N", 0.6667, 0.3333, 0.4046], ["N", 0.8333, 0.6667, 0.4046], ["N", 0.8333, 0.1667, 0.4046], ["Ga", 0.0, 0.5, 0.3642], ["Ga", 0.1667, 0.8333, 0.3642], ["Ga", 0.0, 0.0, 0.3642], ["Ga", 0.1667, 0.3333, 0.3642], ["Ga", 0.3333, 0.6667, 0.3642], ["Ga", 0.3333, 0.1667, 0.3642], ["Ga", 0.5, 0.5, 0.3642], ["Ga", 0.6667, 0.8333, 0.3642], ["Ga", 0.5, 0.0, 0.3642], ["Ga", 0.6667, 0.3333, 0.3642], ["Ga", 0.8333, 0.6667, 0.3642], ["Ga", 0.8333, 0.1667, 0.3642], ["N", 0.1667, 0.6667, 0.351], ["N", 0.3333, 1.0, 0.351], ["N", 0.1667, 0.1667, 0.351], ["N", 0.3333, 0.5, 0.351], ["N", 0.5, 0.8333, 0.351], ["N", 0.5, 0.3333, 0.351], ["N", 0.6667, 0.6667, 0.351], ["N", 0.8333, 1.0, 0.351], ["N", 0.6667, 0.1667, 0.351], ["N", 0.8333, 0.5, 0.351], ["N", 0.0, 0.8333, 0.351], ["N", 1.0, 0.3333, 0.351], ["H", 0.3333, 1.0, 0.33], ["H", 0.1667, 0.1667, 0.33], ["H", 0.3333, 0.5, 0.33], ["H", 0.5, 0.8333, 0.33], ["H", 0.6667, 0.6667, 0.33], ["H", 0.6667, 0.1667, 0.33], ["H", 0.8333, 0.5, 0.33], ["H", 0.0, 0.8333, 0.33], ["H", 1.0, 0.3333, 0.33], ["Ga", 0.0004, 0.4913, 0.9983], ["Ga", 0.1656, 0.8299, 0.0001], ["Ga", 0.0046, 0.0114, 0.9988], ["Ga", 0.1641, 0.331, 0.9997], ["Ga", 0.3336, 0.6687, 0.0088], ["Ga", 0.3338, 0.1645, 0.9997], ["Ga", 0.4907, 0.4959, 0.0001], ["Ga", 0.6726, 0.8282, 0.999], ["Ga", 0.4956, 0.0005, 0.997], ["Ga", 0.6667, 0.3448, 0.9993], ["Ga", 0.8395, 0.669, 0.9994], ["Ga", 0.8206, 0.1579, 0.9992], ["N", 0.1626, 0.6614, 0.0142], ["N", 0.3319, 0.9962, 0.0131], ["N", 0.1711, 0.1704, 0.0137], ["N", 0.3285, 0.4989, 0.0146], ["N", 0.505, 0.836, 0.0119], ["N", 0.4966, 0.3338, 0.0136], ["N", 0.6657, 0.6597, 0.0127], ["N", 0.8311, 0.9978, 0.0132], ["N", 0.6594, 0.1694, 0.012], ["N", 0.8407, 0.5034, 0.0128], ["N", 0.0023, 0.8397, 0.0124], ["N", 0.9933, 0.3239, 0.0127], ["Ga", 0.1633, 0.6657, 0.0544], ["Ga", 0.3337, 1.0, 0.053], ["Ga", 0.1673, 0.1668, 0.0533], ["Ga", 0.3327, 0.4974, 0.0547], ["Ga", 0.5039, 0.8372, 0.0536], ["Ga", 0.4996, 0.3329, 0.0533], ["Ga", 0.6669, 0.6655, 0.053], ["Ga", 0.834, 0.0004, 0.0531], ["Ga", 0.6657, 0.1676, 0.0525], ["Ga", 0.8343, 0.5005, 0.0529], ["Ga", 0.0, 0.8348, 0.0528], ["Ga", 0.9988, 0.3319, 0.0528], ["N", 0.0, 0.5, 0.0667], ["N", 0.1667, 0.8333, 0.0667], ["N", 0.0, 0.0, 0.0667], ["N", 0.1667, 0.3333, 0.0667], ["N", 0.3333, 0.6667, 0.0667], ["N", 0.3333, 0.1667, 0.0667], ["N", 0.5, 0.5, 0.0667], ["N", 0.6667, 0.8333, 0.0667], ["N", 0.5, 0.0, 0.0667], ["N", 0.6667, 0.3333, 0.0667], ["N", 0.8333, 0.6667, 0.0667], ["N", 0.8333, 0.1667, 0.0667], ["Ga", 0.0, 0.5, 0.1071], ["Ga", 0.1667, 0.8333, 0.1071], ["Ga", 0.0, 0.0, 0.1071], ["Ga", 0.1667, 0.3333, 0.1071], ["Ga", 0.3333, 0.6667, 0.1071], ["Ga", 0.3333, 0.1667, 0.1071], ["Ga", 0.5, 0.5, 0.1071], ["Ga", 0.6667, 0.8333, 0.1071], ["Ga", 0.5, 0.0, 0.1071], ["Ga", 0.6667, 0.3333, 0.1071], ["Ga", 0.8333, 0.6667, 0.1071], ["Ga", 0.8333, 0.1667, 0.1071], ["N", 0.1667, 0.6667, 0.1203], ["N", 0.3333, 1.0, 0.1203], ["N", 0.1667, 0.1667, 0.1203], ["N", 0.3333, 0.5, 0.1203], ["N", 0.5, 0.8333, 0.1203], ["N", 0.5, 0.3333, 0.1203], ["N", 0.6667, 0.6667, 0.1203], ["N", 0.8333, 1.0, 0.1203], ["N", 0.6667, 0.1667, 0.1203], ["N", 0.8333, 0.5, 0.1203], ["N", 0.0, 0.8333, 0.1203], ["N", 1.0, 0.3333, 0.1203], ["Ga", 0.1667, 0.6667, 0.1606], ["Ga", 0.3333, 1.0, 0.1606], ["Ga", 0.1667, 0.1667, 0.1606], ["Ga", 0.3333, 0.5, 0.1606], ["Ga", 0.5, 0.8333, 0.1606], ["Ga", 0.5, 0.3333, 0.1606], ["Ga", 0.6667, 0.6667, 0.1606], ["Ga", 0.8333, 1.0, 0.1606], ["Ga", 0.6667, 0.1667, 0.1606], ["Ga", 0.8333, 0.5, 0.1606], ["Ga", 0.0, 0.8333, 0.1606], ["Ga", 1.0, 0.3333, 0.1606], ["N", 0.0, 0.5, 0.1738], ["N", 0.1667, 0.8333, 0.1738], ["N", 0.0, 0.0, 0.1738], ["N", 0.1667, 0.3333, 0.1738], ["N", 0.3333, 0.6667, 0.1738], ["N", 0.3333, 0.1667, 0.1738], ["N", 0.5, 0.5, 0.1738], ["N", 0.6667, 0.8333, 0.1738], ["N", 0.5, 0.0, 0.1738], ["N", 0.6667, 0.3333, 0.1738], ["N", 0.8333, 0.6667, 0.1738], ["N", 0.8333, 0.1667, 0.1738], ["Ga", 0.0, 0.5, 0.2142], ["Ga", 0.1667, 0.8333, 0.2142], ["Ga", 0.0, 0.0, 0.2142], ["Ga", 0.1667, 0.3333, 0.2142], ["Ga", 0.3333, 0.6667, 0.2142], ["Ga", 0.3333, 0.1667, 0.2142], ["Ga", 0.5, 0.5, 0.2142], ["Ga", 0.6667, 0.8333, 0.2142], ["Ga", 0.5, 0.0, 0.2142], ["Ga", 0.6667, 0.3333, 0.2142], ["Ga", 0.8333, 0.6667, 0.2142], ["Ga", 0.8333, 0.1667, 0.2142], ["N", 0.1667, 0.6667, 0.2274], ["N", 0.3333, 1.0, 0.2274], ["N", 0.1667, 0.1667, 0.2274], ["N", 0.3333, 0.5, 0.2274], ["N", 0.5, 0.8333, 0.2274], ["N", 0.5, 0.3333, 0.2274], ["N", 0.6667, 0.6667, 0.2274], ["N", 0.8333, 1.0, 0.2274], ["N", 0.6667, 0.1667, 0.2274], ["N", 0.8333, 0.5, 0.2274], ["N", 0.0, 0.8333, 0.2274], ["N", 1.0, 0.3333, 0.2274], ["H", 0.3333, 1.0, 0.2484], ["H", 0.1667, 0.1667, 0.2484], ["H", 0.3333, 0.5, 0.2484], ["H", 0.5, 0.8333, 0.2484], ["H", 0.6667, 0.6667, 0.2484], ["H", 0.6667, 0.1667, 0.2484], ["H", 0.8333, 0.5, 0.2484], ["H", 0.0, 0.8333, 0.2484], ["H", 1.0, 0.3333, 0.2484], ["Ca", 0.6489, 0.2151, 0.9394], ["Y", 0.4816, 0.1388, 0.697], ["O", 0.6869, 0.8097, 0.9615], ["Y", 0.1084, 0.5244, 0.7062], ["O", 0.0833, 0.9577, 0.7357], ["O", 0.0391, 0.8393, 0.9148], ["O", 0.341, 0.3841, 0.6609], ["O", 0.0138, 0.9329, 0.8548], ["Y", 0.8262, 0.1579, 0.6612], ["Y", 0.5771, 0.2815, 0.7594], ["O", 0.9348, 0.7007, 0.6732], ["O", 0.0315, 0.4071, 0.7469], ["O", 0.6875, 0.2785, 0.7201], ["O", 0.1382, 0.2933, 0.6173], ["O", 0.1336, 0.121, 0.7991], ["O", 0.4358, 0.2816, 0.7201], ["Ca", 0.8985, 0.7328, 0.8768], ["O", 0.0511, 0.9851, 0.6166], ["O", 0.7353, 0.7117, 0.9072], ["O", 0.2464, 0.8089, 0.844], ["Ca", 0.5515, 0.5883, 0.8766], ["O", 0.3728, 0.3698, 0.8559], ["O", 0.946, 0.4344, 0.8087], ["Y", 0.8903, 0.879, 0.9361], ["Y", 0.9754, 0.2465, 0.9379], ["O", 0.0533, 0.8017, 0.7898], ["O", 0.6581, 0.2209, 0.8497], ["O", 0.5132, 0.4062, 0.9097], ["O", 0.1608, 0.3206, 0.9067], ["O", 0.8819, 0.0492, 0.9076], ["Y", 0.3578, 0.7898, 0.8841], ["O", 0.8881, 0.0119, 0.6728], ["Y", 0.662, 0.9425, 0.7756], ["O", 0.3368, 0.6577, 0.6184], ["Y", 0.7588, 0.4228, 0.8284], ["Ca", 0.221, 0.7816, 0.6351], ["O", 0.9834, 0.2152, 0.8534], ["O", 0.1711, 0.7955, 0.9636], ["O", 0.3727, 0.1006, 0.778], ["O", 0.4964, 0.8916, 0.8068], ["O", 0.6537, 0.4344, 0.6717], ["Ca", 0.8623, 0.837, 0.6421], ["O", 0.3545, 0.1235, 0.8375], ["O", 0.3382, 0.1556, 0.9623], ["O", 0.4533, 0.495, 0.9629], ["O", 0.3157, 0.5514, 0.7174], ["Y", 0.0038, 0.2627, 0.8085], ["O", 0.0133, 0.0564, 0.962], ["Ca", 0.6342, 0.5829, 0.7686], ["O", 0.2704, 0.031, 0.6685], ["Y", 0.1329, 0.852, 0.6982], ["O", 0.8348, 0.2921, 0.9105], ["O", 0.3787, 0.2133, 0.6159], ["O", 0.6789, 0.3589, 0.6161], ["Y", 0.3134, 0.6958, 0.8179], ["Y", 0.7744, 0.1516, 0.8784], ["O", 0.221, 0.4324, 0.8119], ["O", 0.0224, 0.4809, 0.9606], ["Y", 0.5132, 0.098, 0.8134], ["Y", 0.315, 0.2971, 0.9354], ["Y", 0.0168, 0.6475, 0.9368], ["O", 0.7819, 0.1354, 0.9617], ["O", 0.6844, 0.8212, 0.6163], ["Y", 0.0729, 0.1077, 0.882], ["Y", 0.3461, 0.2999, 0.8112], ["O", 0.8589, 0.6851, 0.9611], ["O", 0.2287, 0.7106, 0.6774], ["O", 0.6624, 0.156, 0.7778], ["O", 0.5573, 0.7177, 0.6794], ["O", 0.5598, 0.0079, 0.8979], ["O", 0.1752, 0.348, 0.9623], ["O", 0.3491, 0.9437, 0.7187], ["O", 0.0382, 0.5563, 0.6176], ["Ca", 0.531, 0.8283, 0.6418], ["O", 0.4862, 0.9869, 0.9588], ["Ca", 0.2602, 0.561, 0.9389], ["Y", 0.8569, 0.5137, 0.6444], ["O", 0.6499, 0.9367, 0.7315], ["Ca", 0.4404, 0.8028, 0.7063], ["Ca", 0.2069, 0.4287, 0.8638], ["O", 0.2777, 0.1333, 0.9014], ["Y", 0.997, 0.5706, 0.7712], ["O", 0.7433, 0.8013, 0.7795], ["Ca", 0.5405, 0.4457, 0.6346], ["Ca", 0.1883, 0.4738, 0.6432], ["Y", 0.9664, 0.9371, 0.7744], ["Ca", 0.252, 0.8835, 0.7606], ["O", 0.0282, 0.6494, 0.7254], ["O", 0.4015, 0.4013, 0.7695], ["O", 0.3859, 0.651, 0.8577], ["Y", 0.6013, 0.9089, 0.9348], ["O", 0.8093, 0.6436, 0.6171], ["Y", 0.6437, 0.5592, 0.9415], ["O", 0.5739, 0.3439, 0.8046], ["Y", 0.4649, 0.4962, 0.6983], ["Y", 0.4577, 0.2529, 0.8744], ["Y", 0.1596, 0.9369, 0.8266], ["Ca", 0.7506, 0.842, 0.7059], ["Ca", 0.2578, 0.1797, 0.7486], ["O", 0.7237, 0.5472, 0.8563], ["O", 0.7742, 0.4945, 0.7598], ["Ca", 0.8214, 0.2055, 0.7418], ["O", 0.9657, 0.3879, 0.6726], ["O", 0.5983, 0.0594, 0.6694], ["Y", 0.7869, 0.5195, 0.7114], ["O", 0.6671, 0.6153, 0.7222], ["O", 0.4513, 0.7168, 0.9166], ["O", 0.781, 0.1538, 0.6186], ["O", 0.2358, 0.6774, 0.7752], ["O", 0.4279, 0.9398, 0.6136], ["Ca", 0.2715, 0.9741, 0.9348], ["Y", 0.2049, 0.1617, 0.6436], ["Ca", 0.2579, 0.4922, 0.7627], ["O", 0.1737, 0.6552, 0.908], ["O", 0.6692, 0.3899, 0.9627], ["O", 0.8892, 0.0992, 0.7761], ["Ca", 0.5427, 0.1444, 0.632]]}, "definitions": "The barrier for holes is the channel's valence edge less the insulator's, and that for electrons is the insulator's conduction edge less the channel's. By our own rule, the glass's valence edge passes over one filled level for every 20 anions, which in oxides usually puts it 0.2 to 0.7 eV under the highest, and with nitrogen can put it further. Its conduction edge passes over up to as many empty levels that are spread over fewer than ten atoms.", "run_times": ["r²SCAN and HSE06 on the channel's crystal (4 atoms): 11 s on 16 vCPUs (Intel Xeon).", "melt, quench and vibrations of the glass with PET-MAD, 6 runs (99 atoms): 1,922 to 2,424 s each on 4 vCPUs (AMD EPYC).", "r²SCAN relaxation of the glass in the DFT code, 6 runs (99 atoms): 143 to 501 s each on 16 vCPUs (AMD EPYC).", "levels of the glass in the DFT code, once with HSE06 and twice with dielectric-dependent PBE0, 6 runs (99 atoms): 235 to 423 s each on 16 vCPUs (AMD EPYC, Intel Xeon).", "melt and quench of the insulator on the channel with PET-MAD, 10 runs (285 atoms): 767 to 13,696 s each on 16 vCPUs (AMD EPYC, Intel Xeon).", "r²SCAN relaxation of the stack in the DFT code, 10 runs (375 atoms): 377 to 1,070 s each on 16 vCPUs (AMD EPYC, Intel Xeon)."]}